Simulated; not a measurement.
{"series": "Ga in the voids of amorphous equal alloys of Ru", "what_changes": "the other metal", "about": "These values are gathered from the members' own records, and the series may have further members that aren't given here. A pair of members is compared in the methods that have both. The methods disagree on it if two put it in opposite orders, each by more than any stated margin, and it's otherwise too close to tell if one is within that margin. Signs are counted likewise. A percentage is null where the mean size is within the margin. Agreement between methods doesn't show that they're right.", "quantities": [{"quantity": "the mean solution energy of an extra atom that was put into a void, against its element, in eV", "methods_and_checks": ["Plane-wave PAW DFT, on paths that a learned potential proposed, in cells of 100 to 120 atoms that learned potentials quenched. The other methods are single points on them, and PBEsol's and RPBE's are scaled to their own volumes. This missed its check. In 16 scored cases in glasses of metals alone, the main method's mean barrier was on average 48% from the measured activation energy of diffusion (Hahn et al., 1987; Dörner and Mehrer, 1991; Sharma et al., 1994; Faupel et al., 2003; Rigoni et al., 2024), and too low in all, where our mark was 20%. So these single hops' barriers and rates shouldn't be taken for those of long-range diffusion. Changes between guests in one glass were off by a mean of 0.18 eV, or 65% of their measured size, and 8 of the 8 over 0.3 eV had the right sign. Ag's mean barrier in CuZr was 32% over a doubtful measurement that we had set aside beforehand. No solution energy was checked. Sites differ, so in nitrides and carbides a case's mean solution energy has a standard error of about 0.24 eV (34% of its typical size), and its mean barrier one of 0.23 eV (18%). In other hosts those are 0.16 eV (26%) and 0.18 eV (16%)."], "members": [{"member": "amorphous Ru₅₀Ti₅₀", "note": "5 of 6 places gave a value. In 2 of 6 places it took a host atom's site.", "r²SCAN": -0.5, "PBEsol": -0.63, "RPBE": -0.43}, {"member": "amorphous Ru₅₀Zr₅₀", "note": "In 1 of 6 places it took a host atom's site.", "r²SCAN": -0.7, "PBEsol": -0.79, "RPBE": -0.61}], "agreement": {"margin": 0.05, "all methods": {"on_each_member's_sign": {"agree": 2, "disagree": 0}, "on_each_pair's_order": {"agree": 1, "disagree": 0}}, "PBEsol against r²SCAN": {"on_each_member's_sign": {"agree": 2, "disagree": 0}, "on_each_pair's_order": {"agree": 1, "disagree": 0}, "mean_difference": -0.11, "mean_absolute_difference_as_percent_of_the_mean_size": 18.3, "mean_absolute_difference_in_changes_between_members_as_percent_of_their_mean_size": 20.0}, "RPBE against r²SCAN": {"on_each_member's_sign": {"agree": 2, "disagree": 0}, "on_each_pair's_order": {"agree": 1, "disagree": 0}, "mean_difference": 0.08, "mean_absolute_difference_as_percent_of_the_mean_size": 13.3, "mean_absolute_difference_in_changes_between_members_as_percent_of_their_mean_size": 10.0}}}, {"quantity": "the mean barrier of the lowest single hop that was found from where it came to rest, in eV", "methods_and_checks": ["Plane-wave PAW DFT, on paths that a learned potential proposed, in cells of 100 to 120 atoms that learned potentials quenched. The other methods are single points on them, and PBEsol's and RPBE's are scaled to their own volumes. This missed its check. In 16 scored cases in glasses of metals alone, the main method's mean barrier was on average 48% from the measured activation energy of diffusion (Hahn et al., 1987; Dörner and Mehrer, 1991; Sharma et al., 1994; Faupel et al., 2003; Rigoni et al., 2024), and too low in all, where our mark was 20%. So these single hops' barriers and rates shouldn't be taken for those of long-range diffusion. Changes between guests in one glass were off by a mean of 0.18 eV, or 65% of their measured size, and 8 of the 8 over 0.3 eV had the right sign. Ag's mean barrier in CuZr was 32% over a doubtful measurement that we had set aside beforehand. No solution energy was checked. Sites differ, so in nitrides and carbides a case's mean solution energy has a standard error of about 0.24 eV (34% of its typical size), and its mean barrier one of 0.23 eV (18%). In other hosts those are 0.16 eV (26%) and 0.18 eV (16%)."], "members": [{"member": "amorphous Ru₅₀Ti₅₀", "note": "5 of 6 places gave a value. In 2 of 6 places it took a host atom's site.", "r²SCAN": 1.2, "PBEsol": 1.29, "RPBE": 1.12}, {"member": "amorphous Ru₅₀Zr₅₀", "note": "In 1 of 6 places it took a host atom's site.", "r²SCAN": 0.96, "PBEsol": 0.98, "RPBE": 0.9}], "agreement": {"margin": 0.05, "all methods": {"on_each_member's_sign": {"agree": 2, "disagree": 0}, "on_each_pair's_order": {"agree": 1, "disagree": 0}}, "PBEsol against r²SCAN": {"on_each_member's_sign": {"agree": 2, "disagree": 0}, "on_each_pair's_order": {"agree": 1, "disagree": 0}, "mean_difference": 0.055, "mean_absolute_difference_as_percent_of_the_mean_size": 5.1, "mean_absolute_difference_in_changes_between_members_as_percent_of_their_mean_size": 29.2}, "RPBE against r²SCAN": {"on_each_member's_sign": {"agree": 2, "disagree": 0}, "on_each_pair's_order": {"agree": 1, "disagree": 0}, "mean_difference": -0.07, "mean_absolute_difference_as_percent_of_the_mean_size": 6.5, "mean_absolute_difference_in_changes_between_members_as_percent_of_their_mean_size": 8.3}}}, {"quantity": "the mean energy at that hop's top, against the guest's element, in eV", "methods_and_checks": ["Plane-wave PAW DFT, on paths that a learned potential proposed, in cells of 100 to 120 atoms that learned potentials quenched. The other methods are single points on them, and PBEsol's and RPBE's are scaled to their own volumes. This missed its check. In 16 scored cases in glasses of metals alone, the main method's mean barrier was on average 48% from the measured activation energy of diffusion (Hahn et al., 1987; Dörner and Mehrer, 1991; Sharma et al., 1994; Faupel et al., 2003; Rigoni et al., 2024), and too low in all, where our mark was 20%. So these single hops' barriers and rates shouldn't be taken for those of long-range diffusion. Changes between guests in one glass were off by a mean of 0.18 eV, or 65% of their measured size, and 8 of the 8 over 0.3 eV had the right sign. Ag's mean barrier in CuZr was 32% over a doubtful measurement that we had set aside beforehand. No solution energy was checked. Sites differ, so in nitrides and carbides a case's mean solution energy has a standard error of about 0.24 eV (34% of its typical size), and its mean barrier one of 0.23 eV (18%). In other hosts those are 0.16 eV (26%) and 0.18 eV (16%)."], "members": [{"member": "amorphous Ru₅₀Ti₅₀", "note": "5 of 6 places gave a value. In 2 of 6 places it took a host atom's site.", "r²SCAN": 0.71, "PBEsol": 0.66, "RPBE": 0.7}, {"member": "amorphous Ru₅₀Zr₅₀", "note": "In 1 of 6 places it took a host atom's site.", "r²SCAN": 0.26, "PBEsol": 0.19, "RPBE": 0.29}], "agreement": {"margin": 0.05, "all methods": {"on_each_member's_sign": {"agree": 2, "disagree": 0}, "on_each_pair's_order": {"agree": 1, "disagree": 0}}, "PBEsol against r²SCAN": {"on_each_member's_sign": {"agree": 2, "disagree": 0}, "on_each_pair's_order": {"agree": 1, "disagree": 0}, "mean_difference": -0.06, "mean_absolute_difference_as_percent_of_the_mean_size": 12.4, "mean_absolute_difference_in_changes_between_members_as_percent_of_their_mean_size": 4.4}, "RPBE against r²SCAN": {"on_each_member's_sign": {"agree": 2, "disagree": 0}, "on_each_pair's_order": {"agree": 1, "disagree": 0}, "mean_difference": 0.01, "mean_absolute_difference_as_percent_of_the_mean_size": 4.1, "mean_absolute_difference_in_changes_between_members_as_percent_of_their_mean_size": 8.9}}}]}